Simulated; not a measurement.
{"formula": "Ba4CaCu2O6(CO3)", "space_group": "Amm2", "property": "orbital make-up of the electronic states", "method": {"name": "r²SCAN+U (U = 3 eV on Cu), with Löwdin's projections of the states", "program": "our DFT code", "known_error": "In our tests on eleven compounds of Cr to Ni, VASP's U, which acts on other orbitals than our DFT code's, gave the d states 1 to 9 points more of the valence edge, in one made the lowest empty state another band's, and moved the d states' centre up by up to 0.4 eV and the anion's p down by up to 0.6 in the five where those were compared, while another choice of orbitals often changes a share by 10 to 60% of itself."}, "notes": ["Our DFT code projects the states on free atoms' orbitals, made orthogonal by Löwdin's method, and our own script averages over energy, so counts and shares are approximate.", "A shell's centre is the mean energy of the middle 80% of its filled states, over all its element's atoms, and its marks are the means around their 10% and 90% points. Its count includes its share of the bonds, so a formally empty shell has one too.", "What a shell has below the lowest energy that is counted, as in the 2s bands of N, O and F, is left out, so its count can be short.", "Energies are from the valence-band top, and states are counted down to −12 eV, or −17 for Ba 5p. A shell may have gaps between its marks, so its centre is a mean and needn't be a level. Weight in a distant band can pull a mark far out, and the centre too.", "The U lowers the filled states of the shell that it acts on and raises the empty ones, so these figures depend on its size.", "The shares of the highest filled and the lowest empty state are means over any states that are degenerate with them. Those within 0.3 eV can differ, since a flatter band nearby can outweigh that state.", "The rest of the states lies in shells that aren't named, such as most elements' outer s, or in no orbital, as between the atoms. Most metals' empty p shells aren't projected on, so their neighbours' counts and shares take in part of that weight.", "The empty d shells of Ba and Ca are projected on for the shares, and not for the counts.", "The d shells of Ba and Ca are wide enough to take in part of the neighbours' states, so their weight in the filled states can be too high.", "These states are calculated without spin–orbit coupling, which would split Ba 5p.", "The remaining notes are on the crystal's structure and ground state.", "In our tests on oxides, the gap in r²SCAN with a U missed measured ones by 0.5 eV on average, and was about as often too wide as too narrow."], "caution": "Some of these results are doubtful; see the notes after them.", "structure": {"cell": {"a": 8.205, "b": 8.032, "c": 8.269}, "sites": [["Ba", "8f", 0.2328, 0.2479, 0], ["Ca", "2a", 0, 0, 0.254], ["Cu", "2a", 0, 0, 0.7512], ["Cu", "2b", 0.5, 0, 0.2671], ["C", "2b", 0.5, 0, 0.7775], ["O", "2a", 0, 0, 0.5291], ["O", "2a", 0, 0, 0.9754], ["O", "2b", 0.5, 0, 0.9341], ["O", "4c", 0.2799, 0, 0.2647], ["O", "4c", 0.3627, 0, 0.7019], ["O", "4d", 0, 0.2257, 0.7513]], "relaxed_in": "r²SCAN+U (U = 3 eV on Cu)", "starting_structure": "a calculated one from the Materials Project"}, "values": {"filled_shells": {"Ba 5p": {"electrons_per_atom": 5.9, "centre_eV": -11.69, "lower_mark_eV": -12.1, "upper_mark_eV": -11.0}, "Cu 3d": {"electrons_per_atom": 9.3, "centre_eV": -3.35, "lower_mark_eV": -5.5, "upper_mark_eV": -0.9}, "C 2p": {"electrons_per_atom": 1.4, "centre_eV": -7.19, "lower_mark_eV": -7.3, "upper_mark_eV": -7.1}, "O 2p": {"electrons_per_atom": 5.1, "centre_eV": -2.73, "lower_mark_eV": -6.5, "upper_mark_eV": -1.0}}, "shares_within_0.3_eV_of_the_valence_band_top_percent": {"O 2p": 59, "Cu 3d": 34, "Ba 5d": 3, "Ca 3d": 1, "the rest": 3}, "shares_within_0.3_eV_of_the_conduction_band_bottom_percent": {"O 2p": 50, "Cu 3d": 36, "Ca 3d": 4, "Ba 5d": 2, "the rest": 8}, "shares_of_the_highest_filled_state_percent": {"O 2p": 64, "Cu 3d": 32, "the rest": 3}, "shares_of_the_lowest_empty_state_percent": {"O 2p": 45, "Cu 3d": 38, "Ca 3d": 3, "Ba 5d": 3, "the rest": 10}}, "ground_state": {"method": "r²SCAN+U", "program": "our DFT code", "energy_above_hull_meV_per_atom": 9, "magnetic_order": "none"}, "notes_on_the_results": {"notes": ["The highest energy at which Ba 5p holds most of the states is −11.32 eV, and the next band begins 2.20 eV above that."]}, "run_times": {"this_property": ["Our DFT code, r²SCAN+U single point with density of states, 2 runs (17 atoms, 100 k-points, 700-point k-mesh for the density of states): 50 to 58 s each on 16 vCPUs (AMD EPYC).", "Of these, the runs added for the analysis of the shells (methods run: r²SCAN+U) used 13 vCPU-minutes.", "Of these, the runs added for the analysis of the band edges (methods run: r²SCAN+U) used 15 vCPU-minutes.", "A calculation may also rest on runs that weren't added for it."]}}